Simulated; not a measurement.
{"formula": "Li3SbO3", "space_group": "I-43m", "property": "spin–orbit splittings at the band edges", "method": {"name": "r²SCAN with spin–orbit coupling", "program": "dft", "known_error": "In our tests on 11 semiconductors with no atom heavier than tellurium, r²SCAN's split-off energies were typically 5% under the measured ones (in Carrier and Wei, arXiv:cond-mat/0403409), while its gaps are usually too narrow, and its spin splittings have had only one test against measurement (Sakano et al., arXiv:1205.3005)."}, "notes": ["The bands, and so the gap, were made self-consistent with spin–orbit coupling, with no atom moved.", "The remaining notes are on the crystal's structure and ground state.", "The gap in r²SCAN is typically 20 to 30% too narrow, by our tests.", "With spin–orbit coupling a gap in r²SCAN is usually too narrow, so it needn't be nearer the real one than the gap without."], "structure": {"cell": {"a": 8.576}, "sites": [["Li", "24g", 0.1226, 0.1226, 0.4118], ["Sb", "8c", 0.3594, 0.3594, 0.3594], ["O", "24g", 0.1289, 0.1289, 0.6332]], "relaxed_in": "r²SCAN", "starting_structure": "a calculated one from the Materials Project"}, "values": {"r²SCAN_gap_without_the_coupling_eV": 3.31, "r²SCAN_gap_with_the_coupling_eV": 3.19, "valence_top_at": "Γ", "conduction_bottom_at": "H", "valence_split_off_energy_eV": 0.036, "valence_spin_splitting_meV": 0, "valence_spin_splitting_coefficient_α_eV_Å": "under 0.05", "conduction_split_off_energy_eV": 0.15, "conduction_spin_splitting_meV": 0, "conduction_spin_splitting_coefficient_α_eV_Å": "under 0.05"}, "ground_state": {"method": "r²SCAN", "program": "dft", "energy_above_hull_meV_per_atom": 34, "magnetic_order": "none"}, "notes_on_the_results": {"notes": ["Without the coupling, the valence edge at Γ is a threefold level. With it, the edge there is twofold, counting spins, and a fourfold level lies 36 meV lower, which is the split-off energy. The coupling has the reverse of its sign in p orbitals, so papers often give this energy a minus sign.", "Without the coupling, the conduction edge at H is a threefold level. With it, the edge there is twofold, counting spins, and a fourfold level lies 147 meV higher, which is the split-off energy.", "Spins at the valence edge: the band's two branches lie within 1 meV of each other. Near Γ they have no splitting that is linear in k, or one with a coefficient under 0.05 eV Å.", "Spins at the conduction edge: the band's two branches lie within 1 meV of each other. Near H they have no splitting that is linear in k, or one with a coefficient under 0.05 eV Å."]}, "run_times": {"this_property": ["r²SCAN+SOC single point with band energies (28 atoms, 3×3×3 k-mesh, with a search for the band edges over many further k-points): 25 s on 16 vCPUs (AMD EPYC)."]}}